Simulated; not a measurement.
{"formula": "K2ZrGe2O7", "space_group": "C2/c", "property": "point defect", "of": {"defect": "Zr on Ge's site"}, "method": {"name": "DD-RSH-CAM supercell at one k-point, with the atoms held where r²SCAN left them after a search in PBEsol, and corrected for its size", "program": "VASP 6.6.1, with our DFT code for the band gap and the permittivities, and pydefect 0.10.1 for the correction"}, "notes": ["Charges from +2 to −2 were calculated, in a supercell of 72 atoms whose images lie 9.7 Å apart. There, at one mean-value k-point, away from Γ, VASP relaxed 19 defect structures with PBEsol, and then, with r²SCAN, the best at each charge that the defect held. A relaxation stops, often at its first step in the second functional, once it is predicted to gain under 4 meV more in the first or 8 meV in the second, and that gain is counted. One that runs out of steps may have up to 50 meV left. The size correction (after Kumagai and Oba) uses a static permittivity of 10.4 to 13.9 by axis.", "VASP then ran DD-RSH-CAM on six of the defect's structures and on the perfect cell, with the atoms held. Those are the states that were stable in r²SCAN or might become so, with any other spin that lay lowest in PBEsol but that neither of the two could hold, and the hybrid hasn't tested any other charge. The valence-band top is the perfect cell's highest level, moved by r²SCAN's step from its k-point to the true top, and the gap of 8.0 eV is DD-RSH-CAM's by our DFT code. DD-RSH-CAM's share of exact exchange falls from 100% at short range to 31% at long range, which is the inverse of the crystal's electronic permittivity, and is half way between at 0.3 Å. Where a band edge is made of d levels whose shell isn't full, DD-RSH-CAM's gap can be far too wide: by 1 to 3 eV in the monoxides from MnO to NiO (Liu et al., 2020, J. Phys.: Condens. Matter 32, 015502). In our tests it is 0.7 eV too wide in TiO₂, whose shell is empty, and in LiCoO₂, whose cobalt has no moment, it is 6.5 eV where HSE06 gives 4.2.", "Where Zr has a partly filled d or f shell, its levels are less sure, since its structures and spins come from semilocal functionals, and a hybrid too can misplace such a shell.", "Each charge's spin was chosen at a k-point that splits degenerate levels, and in PBEsol unless another came close there, so a higher one may be the true one. An electron that might trap itself beside it wasn't sought. This Zr has no valence electron left to give once the defect's charge is 0, so at +2 the further holes are on the host's atoms. Only the nearest neighbours are listed, so longer bonds may be left out.", "The remaining notes are on the crystal's structure and ground state.", "The gap in r²SCAN is typically 20 to 30% too narrow, by our tests."], "caution": "Some of these results are doubtful; see the notes after them.", "structure": {"cell": {"a": 9.992, "b": 5.56, "c": 12.964, "beta": 105.21}, "sites": [["K", "8f", 0.1502, 0.2088, 0.6795], ["Zr", "4c", 0.25, 0.25, 0], ["Ge", "8f", 0.0363, 0.2811, 0.3781], ["O", "4e", 0, 0.1391, 0.25], ["O", "8f", 0.1221, 0.4488, 0.8716], ["O", "8f", 0.1268, 0.3404, 0.1022], ["O", "8f", 0.1319, 0.0599, 0.4587]], "relaxed_in": "r²SCAN", "starting_structure": "a measured one from the Crystallography Open Database"}, "values": {"host_band_gap_eV": 7.96, "stable_charges": [2, 1, 0, -2], "transition_levels": [{"charges": "+2/+1", "above_valence_band_eV": 0.71, "below_conduction_band_eV": 7.24}, {"charges": "+1/0", "above_valence_band_eV": 2.5, "below_conduction_band_eV": 5.45}, {"charges": "0/-2", "above_valence_band_eV": 6.67, "below_conduction_band_eV": 1.29}]}, "ground_state": {"method": "r²SCAN", "program": "our DFT code", "energy_above_hull_meV_per_atom": 0, "magnetic_order": "none"}, "notes_on_the_results": {"notes": ["As the Fermi level rises through the gap, the defect's charge goes from +2 to +1, then 0, then −2. (+2/+1) lies 0.71 eV above the valence-band top and 7.24 eV below the conduction-band bottom. (+1/0) lies 2.50 eV above the valence-band top and 5.45 eV below the conduction-band bottom. (0/−2) lies 6.67 eV above the valence-band top and 1.29 eV below the conduction-band bottom. It takes more than one electron at once (negative U), and there the charge −1 lies 1.76 eV higher.", "Counting from the valence-band top, the study from r²SCAN's energies, in HSE06's gap of 5.9 eV, has (+1/0) at 1.33 eV; (0/−2) at 4.81 eV. That puts (+1/0) 4.61 eV and (0/−2) 1.13 eV below HSE06's conduction-band bottom. That study's energy at a charge of +1 isn't plain r²SCAN's, whose self-interaction tends to spread a carrier. The trapped hole's energy is taken from its orbital, as calculated in the same structure without that carrier.", "At a charge of 0, it has 5 O at 1.95 to 2.35 Å, where Ge had 4 O at 1.73 to 1.79 Å, and lies 0.4 Å off the site, and one O atom has moved 0.7 Å towards the defect's site. At a charge of +1, with one unpaired electron and 78% of the atoms' spin on one O, it has 5 O at 1.94 to 2.34 Å, where Ge had 4 O at 1.73 to 1.79 Å, and lies 0.5 Å off the site. At a charge of −2, it has 5 O at 1.98 to 2.08 Å, where Ge had 4 O at 1.73 to 1.79 Å, and lies 0.4 Å off the site, and one O atom has moved 1.7 Å towards the defect's site. At a charge of +2, it has 5 O at 1.88 to 2.13 Å, where Ge had 4 O at 1.73 to 1.79 Å, and lies 1.1 Å off the site, and one O atom has moved 2.3 Å off its site, and two O have formed a bond of 1.50 Å.", "At a charge of +1, DD-RSH-CAM leaves a force of 1.5 eV/Å, net of any in the perfect cell, on an atom, so that state might gain up to some tenths of an eV by relaxing. With self-interaction taken out, the study in r²SCAN traps a hole 1.33 eV from the valence-band top, at a charge of +1. Methods can differ by half an eV or more on such a carrier, even on one structure.", "In the study in r²SCAN, the last hole at a charge of +2 is bound hardly more deeply, if at all, than one that traps itself in the perfect crystal, which gains 1.11 eV with its self-interaction avoided. So it may belong or pass to the host, and that charge may not be stable. In the study in r²SCAN, but for the move of the conduction-band bottom to HSE06's, the last electron at a charge of −2 is bound hardly more deeply, if at all, than one that traps itself in the perfect crystal, which gains 0.70 eV with its self-interaction avoided. So it may belong or pass to the host, and that charge may not be stable."], "on_the_method": {"known_error": "This sort of defect wasn't checked systematically, but donors' levels deeper than 0.1 eV were 0.4 eV from measured ones on average, and anion vacancies' 0.2 eV."}}, "run_times": {"this_property": ["Our DFT code, r²SCAN DFPT permittivity and Born charges with their ground state (24 atoms, 32 k-points, further k-points of its own for the field's response): 30 s on 16 vCPUs (Intel Xeon).", "Our DFT code, RPA@r²SCAN dielectric matrix at one q-point with its ground state (24 atoms, 3 k-points, 1,449 empty bands, 150 eV screening cutoff): 48 s on 16 vCPUs (Intel Xeon).", "Our DFT code, DD-RSH-CAM single point (24 atoms, 15 k-points): 63 s on 16 vCPUs (Intel Xeon).", "Our DFT code, DD-RSH-CAM's screened stand-in single point with band energies (24 atoms, 15 k-points, bands at 2 k-points): 93 s on 16 vCPUs (Intel Xeon).", "Our DFT code, r²SCAN single point (24 atoms, 32 k-points): 12 s on 4 vCPUs (AMD EPYC).", "Our DFT code, HSE06 single point with band energies (24 atoms, 15 k-points, bands at 2 k-points): 73 s on 16 vCPUs (Intel Xeon).", "Our DFT code, r²SCAN single point with band energies (24 atoms, 54 k-points, bands at 4 k-points): 30 s on 4 vCPUs (Intel Xeon).", "Our DFT code, r²SCAN DFPT Γ-point phonons, permittivity and Born charges with their ground state (24 atoms, 32 k-points, further k-points of its own for the field's response): 41 s on 16 vCPUs (AMD EPYC).", "pydefect, finite-size charge corrections, 30 runs: 2 to 6 s each on 4 vCPUs, summing to 81 s.", "Its runs, timed or not, include those on the perfect crystal, and the semilocal search for the defect's structures."]}}